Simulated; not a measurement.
{"formula": "Y2CoRhGa", "space_group": "Imm2", "property": "orbital make-up of the electronic states", "method": {"name": "r²SCAN, with Löwdin's projections of the states", "program": "our DFT code", "known_error": "In our tests on 61 crystals, our DFT code and VASP agreed within 0.05 eV on a centre and 1 point on a share nine times in ten, but another choice of orbitals often changes a share by 10 to 60% of itself, and typically moves a centre by 0.1 eV, or by 0.3 for an early metal's d and 0.7 for a metal's p."}, "notes": ["Our DFT code projects the states on free atoms' orbitals, made orthogonal by Löwdin's method, and our own script averages over energy, so counts and shares are approximate.", "A shell's centre is the mean energy of the middle 80% of its filled states, over all its element's atoms, and its marks are the means around their 10% and 90% points. Its count includes its share of the bonds, so a formally empty shell has one too.", "Energies are from the Fermi level, and states are counted down to −12 eV, or −17 for Y 4d, Ga 4s and Ga 4p. A shell may have gaps between its marks, so its centre is a mean and needn't be a level. Weight in a distant band can pull a mark far out, and the centre too.", "Densities of states are of both spins, and are converged to about 5%, except beside narrow peaks and in dips. Those at the Fermi level are averaged over about 0.1 eV, so beside a steep edge they take in its tail.", "The rest of the states lies in shells that aren't named, such as most elements' outer s, or in no orbital, as between the atoms. Most metals' empty p shells aren't projected on, so their neighbours' counts and shares take in part of that weight.", "The d shell of Y is wide enough to take in part of the neighbours' states, so its weight in the filled states and at the Fermi level can be too high.", "The remaining notes are on the crystal's structure and ground state.", "r²SCAN puts the magnetic metals Cr, Fe and Co too low in energy beside many of their compounds, so one that has been made can seem unstable, most of all where that element is among its competing phases.", "r²SCAN can give a metal moments that are too large, or that the real one lacks, and can choose the wrong order."], "structure": {"cell": {"a": 4.196, "b": 8.341, "c": 5.507}, "sites": [["Y", "4d", 0, 0.2928, 0], ["Co", "2a", 0, 0, 0.2662], ["Rh", "2a", 0, 0, 0.7133], ["Ga", "2b", 0, 0.5, 0.5118]], "relaxed_in": "r²SCAN", "starting_structure": "a calculated one from the Open Quantum Materials Database"}, "values": {"filled_shells": {"Y 4d": {"electrons_per_atom": 2.0, "centre_eV": -2.21, "lower_mark_eV": -4.9, "upper_mark_eV": -0.4}, "Co 3d": {"electrons_per_atom": 7.8, "centre_eV": -1.85, "lower_mark_eV": -3.3, "upper_mark_eV": -0.7}, "Rh 4d": {"electrons_per_atom": 8.4, "centre_eV": -2.64, "lower_mark_eV": -3.7, "upper_mark_eV": -1.3}, "Ga 4s": {"electrons_per_atom": 1.2, "centre_eV": -6.82, "lower_mark_eV": -7.7, "upper_mark_eV": -2.6}, "Ga 4p": {"electrons_per_atom": 2.4, "centre_eV": -2.57, "lower_mark_eV": -4.4, "upper_mark_eV": -0.4}}, "states_at_the_fermi_level_per_eV_per_atom": 0.55, "mean_states_per_eV_per_atom_in_ranges_from_the_fermi_level": {"−1.5 to 0 eV": 0.91, "−0.3 to 0 eV": 0.55, "0 to 0.3 eV": 0.6, "0 to 1.5 eV": 0.78}, "shares_at_the_fermi_level_percent": {"Y 4d": 36, "Ga 4p": 21, "Co 3d": 19, "Rh 4d": 12, "Ga 4s": 1, "the rest": 11}, "states_at_the_fermi_level_per_eV_per_atom_of_its_element": {"Y 4d": 0.49, "Co 3d": 0.53, "Rh 4d": 0.34, "Ga 4s": 0.026, "Ga 4p": 0.58}}, "ground_state": {"method": "r²SCAN", "program": "our DFT code", "energy_above_hull_meV_per_atom": 67, "magnetic_order": "ferromagnetic"}, "notes_on_the_results": {"notes": ["Within 1.5 eV of the Fermi level the density of states, per eV and atom and averaged over about 0.1 eV, is highest (1.19) at +0.70 eV. Within 1.5 eV of the Fermi level it is lowest (0.54) at −0.15 eV."]}, "run_times": {"this_property": ["Our DFT code, r²SCAN single point with density of states (5 atoms, 11×11×11 k-mesh, 20×20×20 k-mesh for the density of states, spin-polarised): 2.3 min on 16 vCPUs (AMD EPYC)."]}}